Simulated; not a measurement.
{"formula": "NaBaPdH3", "space_group": "P6_3/mmc", "property": "spin–orbit splittings at the band edges", "method": {"name": "r²SCAN with spin–orbit coupling", "program": "dft", "known_error": "In our tests on 11 semiconductors with no atom heavier than tellurium, r²SCAN's split-off energies were typically 5% under the measured ones (in Carrier and Wei, arXiv:cond-mat/0403409), while its gaps are usually too narrow, and its spin splittings have had only one test against measurement (Sakano et al., arXiv:1205.3005)."}, "notes": ["The bands, and so the gap, were made self-consistent with spin–orbit coupling, with no atom moved.", "The crystal has an inversion, which with time reversal keeps every level twofold, so no band's spins are split.", "Coordinates of k are in the reciprocal axes of the conventional cell.", "The remaining notes are on the crystal's structure and ground state.", "The gap in r²SCAN is typically 20 to 30% too narrow, by our tests."], "structure": {"cell": {"a": 6.066, "c": 6.055}, "sites": [["Na", "2a", 0, 0, 0], ["Ba", "2c", "1/3", "2/3", 0.25], ["Pd", "2d", "1/3", "2/3", 0.75], ["H", "6h", 0.8312, 0.6624, 0.25]], "relaxed_in": "r²SCAN", "starting_structure": "a calculated one from the Materials Project"}, "values": {"r²SCAN_gap_without_the_coupling_eV": 1.84, "r²SCAN_gap_with_the_coupling_eV": 1.84, "valence_top_at": "M", "conduction_bottom_at": "near k = (0.5, 0, 0.44)", "valence_spin_splitting_meV": 0, "valence_spin_splitting_coefficient_α_eV_Å": 0, "conduction_spin_splitting_meV": 0, "conduction_spin_splitting_coefficient_α_eV_Å": 0}, "ground_state": {"method": "r²SCAN", "program": "dft", "energy_above_hull_meV_per_atom": 0, "magnetic_order": "none"}, "notes_on_the_results": {"notes": ["Without the coupling, neither edge is a threefold level that lies clear of the other bands, so no split-off energy is given."]}, "run_times": {"this_property": ["r²SCAN+SOC single point with band energies (12 atoms, 4×4×4 k-mesh, with a search for the band edges over many further k-points): 8 s on 16 vCPUs (AMD EPYC)."]}}